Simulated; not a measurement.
{"formula": "Ba8Mg2Ag", "space_group": "C2/m", "property": "electric field gradients and quadrupole couplings", "method": {"name": "r²SCAN", "program": "dft", "known_error": "In our tests on 74 crystals, none a known magnet or with a U, 83 quadrupole couplings lay typically 10% from the measured ones, but small ones can be far off, and in four salts with nearly degenerate d orbitals Fe's Mössbauer splittings were mostly 1.6 to 3 times too large."}, "notes": ["The gradients are those of the magnetic state, whose order, uneven filling of the orbitals or slight distortion can give a site a gradient or an asymmetry that the structure's symmetry forbids.", "The remaining notes are on the crystal's structure and ground state.", "r²SCAN can give a metal moments that are too large, or that the real one lacks, and can choose the wrong order."], "caution": "Some of these results are doubtful; see the notes after them.", "structure": {"cell": {"a": 22.005, "b": 6.227, "c": 8.287, "beta": 106.89}, "sites": [["Ba", "4i", 0.0924, 0, 0.4214], ["Ba", "4i", 0.1498, 0, 0.9531], ["Ba", "4i", 0.2908, 0, 0.7064], ["Ba", "4i", 0.4768, 0, 0.2083], ["Mg", "4i", 0.3159, 0, 0.2784], ["Ag", "2a", 0, 0, 0]], "relaxed_in": "r²SCAN", "starting_structure": "a calculated one from the Alexandria database"}, "values": {"sites": null}, "ground_state": {"method": "r²SCAN", "program": "dft", "energy_above_hull_meV_per_atom": 31, "magnetic_order": "ferromagnetic", "kind_of_order_is_decided_in_this_method": false}, "notes_on_the_results": {"notes": ["The gradients are for atoms at rest. Vzz is the tensor's principal value of largest size, in 10²¹ V/m², and η its asymmetry. C_Q is the size of eQVzz/h, for ²⁵Mg, which has spin 5/2 and Q = +199 mb (Stone, IAEA, INDC(NDS)-0833, 2021). A site's number counts its element's sites in the structure's order. None is given as a value, since a gradient at Mg didn't settle.", "The gradient at Mg didn't settle, since its Vzz of about +0.30 changes by 0.20 on a coarser mesh of k-points.", "Vzz at other sites: Ba1 −4.14, Ba2 −6.03, Ba3 −2.81, Ba4 +2.90 (with η = 0.91, so of unsure sign), Ag −3.76. Vzz at Ba1, Ba3, Ba4 and Ag is unsure, since it changes much with the k-points.", "At another element's site that isn't called unsure, a coarser mesh of k-points may change the gradient by up to a quarter, or by 0.04 × 10²¹ V/m² where it is small.", "The remaining notes are on the crystal's structure and ground state.", "The magnetic order is undecided, since a rougher run with opposed spins, which are slight within the atomic spheres, ended near or below parallel spins and wasn't followed up."]}, "run_times": {"this_property": ["r²SCAN single point with electric field gradients (11 atoms, 405 k-points, spin-polarised): 15 min on 32 vCPUs (AMD EPYC).", "r²SCAN single point with electric field gradients (11 atoms, 200 k-points, spin-polarised): 15 min on 16 vCPUs (AMD EPYC).", "Together these used 12 vCPU-hours."]}}